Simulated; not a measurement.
{"formula": "SrCuSeF", "space_group": "P4/nmm", "property": "surface energy and band edges", "of": {"face": "(1 0 0)", "termination": "SrCuSeF, with SrCuSeF at 2.03 Å beneath it as cut"}, "method": {"name": "r²SCAN on a slab, with HSE06 for the band edges that are marked so", "program": "dft", "known_error": "In our tests on ten faces, ionisation energies were on average 0.4 eV off in HSE06 and 0.8 in r²SCAN, and up to 1.1 and 1.7 too low (MgO), and seven faces' affinities 0.3 and 0.4 eV off on average, and up to 0.9 and 1.2; the surface energy is untested."}, "notes": ["The cut breaks 11.2 Sr–Se (3.24 Å), 5.6 Cu–Se (2.51 Å) and 5.6 Sr–F (2.47 Å) bonds per nm², besides 5.6 Cu–Cu (2.86 Å) contacts, for the two new faces together.", "The slab is bare and stoichiometric. A learned potential (PET-OMat) chose its cut and starting positions, from which r²SCAN relaxed it, with its middle held. A reconstruction may have been missed.", "The remaining notes are on the crystal's structure and ground state.", "r²SCAN puts Cu's and Ag's filled d levels too high, so such a compound's gap is typically 0.6 to 1.1 eV too narrow, and can close."], "values": {"surface_energy_J_per_m2": 0.65, "ionisation_energy_eV": 3.54, "electron_affinity_eV": 1.79, "ionisation_energy_hse06_eV": 4.11, "electron_affinity_hse06_eV": 1.62, "gap_at_face_eV": 1.75, "tensile_surface_stress_averaged_over_directions_N_per_m": 0.0, "outer_atoms_move_out_from_slab_middle_A": {"Sr": -0.14, "Cu": -0.59, "Se": 0.16, "F": 0.18}}, "structure": {"origin_choice": 2, "cell": {"a": 4.05, "c": 8.846}, "sites": [["Sr", "2c", 0.25, 0.25, 0.3392], ["Cu", "2a", 0.75, 0.25, 0], ["Se", "2c", 0.25, 0.25, 0.8318], ["F", "2b", 0.75, 0.25, 0.5]], "relaxed_in": "r²SCAN", "starting_structure": "a calculated one from the Materials Project", "slab": {"atoms": 40, "thickness_A": 20.3, "surface_cell": {"a": 4.05, "b": 8.85, "gamma": 90.0}}}, "ground_state": {"method": "r²SCAN", "program": "dft", "energy_above_hull_meV_per_atom": 0, "magnetic_order": "none"}, "run_times": {"this_property": ["The learned potential PET-OMat, first guess at the structure, which DFT may not use (8 atoms): 9 s on 4 vCPUs (Intel Xeon).", "The learned potential PET-OMat, screening and relaxations of candidate slabs, 3 runs (at most 128 atoms): from 35 s (1 face) to 4.7 min (12 faces) on 16 vCPUs (AMD EPYC), summing to 5.9 min.", "r²SCAN relaxation in a fixed cell, 8 runs (8 k-points, cell with vacuum): from 15 s (24 atoms, 6 steps) to 44 s (48 atoms, 6 steps) on 16 vCPUs (AMD EPYC), summing to 3.3 min.", "r²SCAN single point, 11 runs: from 7 s (8 atoms, 90 k-points) to 54 s (32 atoms, 10 k-points, cell with vacuum) on 4 vCPUs (AMD EPYC), summing to 4.8 min.", "r²SCAN single point, 4 runs (cell with vacuum): from 17 s to 22 s (both of those: 40 atoms, 15 k-points) on 16 vCPUs (AMD EPYC), summing to 79 s.", "r²SCAN single point with band energies, 4 runs (cell with vacuum): from 40 s (40 atoms, 15 k-points, bands at 26 k-points) to 56 s (48 atoms, 10 k-points, bands at 21 k-points) on 16 vCPUs (AMD EPYC), summing to 3.0 min.", "r²SCAN single point with band energies, 2 runs (8 atoms, bands at 1 k-point): 6 s (75 k-points) and 7 s (64 k-points) on 4 vCPUs (AMD EPYC).", "HSE06 single point (8 atoms, 64 k-points): 11 s on 16 vCPUs (AMD EPYC).", "HSE06 single point, 4 runs (6 k-points, cell with vacuum): from 28 s (24 atoms) to 75 s (32 atoms) on 16 vCPUs (AMD EPYC), summing to 3.1 min.", "Together these used 4.8 vCPU-hours.", "These runs were for 4 cuts of its faces together."]}}